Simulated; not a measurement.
{"formula": "La2C", "space_group": "R-3m", "property": "optical response and colour of a metal", "method": {"name": "r²SCAN+rVV10", "program": "dft", "known_error": "In our tests on 21 metals, its reflectance near 633 nm missed the measured one by 4 percentage points in the median, but by 19 to 28 in copper, TiN and AuAl₂, and in an earlier test by 38 in VN."}, "notes": ["The spectrum is that of independent particles, without local fields or spin–orbit coupling. The free electrons' damping isn't calculated, but taken as 0.1 eV. The transitions between bands are smeared by 0.1 eV, and their lifetimes, which would smooth peaks and dips, are left out.", "A reflectance is a flat surface's at normal incidence, and the colour is that of its mirror reflection in daylight. They and ε are means over polarisations. The film is free-standing and has that mean ε, and the sunlight is AM1.5G. The sphere is far smaller than the wavelength, and a value for a range is a mean over photon energy. The dip is the lowest clear local minimum from 390 to 750 nm, and its place is only rough.", "Local fields would change ε most for light polarised perpendicular to its layers. r²SCAN+rVV10 misplaces the f levels of La, so the transitions from or to them are unreliable.", "The lowest plasmon is taken as the first energy at which ε₁ rises through zero with an ε₂ under 2, or under 5 if that zero is sharp. The strongest peak of energy loss can lie far higher. Over 8 eV ε₁ often grazes zero, so the plasmon can be many eV wide, and another zero could have counted. Its energy hasn't been tested against measurement."], "values": {"unscreened_plasma_energy_of_free_electrons_eV": 3.52, "least_unscreened_plasma_energy_over_polarisations_eV": 2.53, "polarisation_of_plasmon_and_onset": "across c", "lowest_plasmon_eV": 11.81, "interband_onset_eV": null, "reflectance_percent": {"450 nm": 42, "550 nm": 51, "633 nm": 48, "650 nm": 46}, "permittivity_at_633_nm": {"ε1": 10, "ε2": 19}, "dip_in_reflectance": {"wavelength_nm": 420, "reflectance_percent": 42}, "interband_ε2": {"0.5 eV": 51, "0.75 eV": 23, "1 eV": 10, "1.25 eV": 7.6, "1.5 eV": 7.0, "2 eV": 21, "3 eV": 11, "5 eV": 4.0}, "colour_CIELAB": {"L*": 76, "a*": -3, "b*": 9, "C*": 10}, "sunlight_absorbed_by_an_opaque_piece_percent": 52, "daylight_through_a_10_nm_film_percent": 26, "width_of_hyperbolic_range_eV": 0.0, "absorption_of_a_small_sphere_in_water_um2_per_um3": {"400 to 700 nm": 17, "700 to 1350 nm": 8.8}, "mean_interband_ε2_from_800_to_2500_nm": 18}, "structure": {"cell": {"a": 3.721, "c": 20.754}, "sites": [["La", "6c", 0, 0, 0.2635], ["C", "3a", 0, 0, 0]], "relaxed_in": "r²SCAN+rVV10", "starting_structure": "a calculated one, made by putting other elements into a structure from the Materials Project or the Crystallography Open Database and relaxing it with the learned potential PET-OMat"}, "ground_state": {"method": "r²SCAN+rVV10", "program": "dft", "energy_above_hull_meV_per_atom": 0, "magnetic_order": "none"}, "notes_on_the_results": {"notes": ["The free electrons' plasma energy is 3.52 eV (3.9 across c and 2.5 along c). The plasmon is given for light polarised across c, where the crystal conducts best. That polarisation's ε₁ first rises through zero at 1.35 eV, but with an ε₂ of 7.2 that is too damped to count as a plasmon. The lowest zero that is sharp, or has little loss, is the plasmon at 11.81 eV. By axis, the lowest plasmons are: none under 8 eV (a zero at 1.35 eV is too damped) across c and 4.67 eV (a zero at 0.41 eV is too damped) along c.", "Up to 8 eV, the mean ε₂ of the transitions between bands has local peaks of 53 at 0.5 eV, 22 at 2.1 eV and 5.6 at 6.2 eV. For light polarised across c, the ε₂ of the transitions between bands is already over 1 at 0.3 eV, the lowest energy that is looked at, so no onset is given. A clear window, in which it stays under 1 just above the plasmon, is looked for only where the plasmon lies under 5 eV.", "At 633 nm, depending on the polarisation, it reflects 46% across c and 51% along c, a contrast of 5 points.", "Between 0.5 and 5 eV, a small sphere of it in water absorbs with its most prominent peak at 4.49 eV, where its cross-section for each volume is 102 μm² per μm³ and ε is −1.8 + 3.5i for the polarisation that absorbs most. The sphere's plasmon needs ε₁ near −3.5 and a small ε₂.", "From 4.68 eV to 6.67 eV, ε₁ is negative for one polarisation and positive for another, and that is the widest of several such stretches. But to count as hyperbolic it has to be larger in size than ε₂ in both, and no such range is 0.05 eV wide. Within that stretch it comes nearest at 6.21 eV, where ε is −1.6 + 5.4i across c and 1.9 + 5.9i along c."]}, "run_times": {"this_property": ["r²SCAN+rVV10 single point with independent-particle optics (3 atoms, 864 k-points, 48 empty bands, k·p interpolation between the k-points): 13 min on 4 vCPUs (AMD EPYC)."]}}